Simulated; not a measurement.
{"formula": "C18H20Ag2N4O6S2", "space_group": "P-1", "property": "electric field gradients and quadrupole couplings", "method": {"name": "r²SCAN+rVV10", "program": "dft", "known_error": "In our tests on 74 crystals, 83 quadrupole couplings of various elements lay typically 10% from the measured ones, and within 25% four times in five, though small ones can be far off."}, "notes": ["The gradients are for atoms at rest. Vzz is the tensor's principal value of largest size. A coupling is the size of eQVzz/h, for the isotope's tabulated quadrupole moment Q (Stone, IAEA, INDC(NDS)-0833, 2021). A site's number counts its element's sites in the structure's order.", "Our tests had no ²H, and no ¹⁴N in a molecule. Where water or a CH₃, NH₃ or NH₄ group turns, a measured coupling is an average, and can be far smaller.", "The remaining notes are on the crystal's structure and ground state.", "r²SCAN+rVV10 puts Cu's and Ag's filled d levels too high, so such a compound's gap is typically 0.6 to 1.1 eV too narrow, and can close."], "caution": "Some of these results are doubtful; see the notes after them.", "structure": {"cell": {"a": 7.318, "b": 7.599, "c": 9.796, "alpha": 109.76, "beta": 94, "gamma": 93.53}, "sites": [["Ag", "2i", 0.0564, 0.1066, 0.1651], ["C", "2i", 0.0562, 0.9345, 0.4453], ["C", "2i", 0.2182, 0.4858, 0.1552], ["C", "2i", 0.2073, 0.3715, 1.0086], ["C", "2i", 0.2458, 1.0229, 0.4403], ["C", "2i", 0.3278, 0.826, 0.9856], ["C", "2i", 0.3745, 0.4996, 0.2495], ["C", "2i", 0.3523, 0.2682, 0.9514], ["C", "2i", 0.4939, 0.721, 0.9544], ["C", "2i", 0.4858, 0.6074, 0.8092], ["O", "2i", 0.1547, 0.4775, 0.6661], ["O", "2i", 0.3039, 0.9309, 0.1096], ["O", "2i", 0.328, 0.732, 0.6158], ["N", "2i", 0.2099, 0.7947, 0.8657], ["N", "2i", 0.235, 0.1819, 0.3868], ["H", "2i", 0.0188, 0.1086, 0.664], ["H", "2i", 0.0724, 0.8069, 0.4709], ["H", "2i", 0.1029, 0.562, 0.1987], ["H", "2i", 0.0833, 0.3614, 0.9382], ["H", "2i", 0.1935, 0.2938, 0.4658], ["H", "2i", 0.3235, 0.9204, 0.3657], ["H", "2i", 0.3217, 0.0669, 0.549], ["H", "2i", 0.3816, 0.5856, 0.3639], ["H", "2i", 0.3639, 0.2206, 0.3687], ["H", "2i", 0.3444, 0.1783, 0.838], ["S", "2i", 0.282, 0.6446, 0.7208]], "relaxed_in": "r²SCAN+rVV10", "starting_structure": "a measured one from the Crystallography Open Database"}, "values": {"sites": {"Ag": {"Vzz_1e21_V_per_m2": 17.1, "asymmetry": 0.86}, "C1": {"Vzz_1e21_V_per_m2": -0.69, "asymmetry": 0.2}, "C2": {"Vzz_1e21_V_per_m2": 3.42, "asymmetry": 0.09}, "C3": {"Vzz_1e21_V_per_m2": 3.17, "asymmetry": 0.02}, "C4": {"Vzz_1e21_V_per_m2": 2.56, "asymmetry": 0.24}, "C5": {"Vzz_1e21_V_per_m2": 3.33, "asymmetry": 0.34}, "C6": {"Vzz_1e21_V_per_m2": 2.99, "asymmetry": 0.22}, "C7": {"Vzz_1e21_V_per_m2": 3.25, "asymmetry": 0.08}, "C8": {"Vzz_1e21_V_per_m2": 2.35, "asymmetry": 0.44}, "C9": {"Vzz_1e21_V_per_m2": -2.26, "asymmetry": 0.4}, "O1": {"Vzz_1e21_V_per_m2": 12.0, "asymmetry": 0.1, "isotope": "17O", "quadrupole_coupling_size_MHz": 7.43, "highest_NQR_line_MHz": 2.23}, "O2": {"Vzz_1e21_V_per_m2": -12.2, "asymmetry": 0.5, "isotope": "17O", "quadrupole_coupling_size_MHz": 7.56, "highest_NQR_line_MHz": 2.17}, "O3": {"Vzz_1e21_V_per_m2": 12.0, "asymmetry": 0.09, "isotope": "17O", "quadrupole_coupling_size_MHz": 7.42, "highest_NQR_line_MHz": 2.22}, "N1": {"Vzz_1e21_V_per_m2": 5.92, "asymmetry": 0.65, "Vzz_axis": "at 45° to its shortest bond (to C)", "isotope": "14N", "quadrupole_coupling_size_MHz": 2.93, "highest_NQR_line_MHz": 2.67}, "N2": {"Vzz_1e21_V_per_m2": -6.81, "asymmetry": 0.32, "Vzz_axis": "at 64° to the line to its nearest atom, an H", "isotope": "14N", "quadrupole_coupling_size_MHz": 3.37, "highest_NQR_line_MHz": 2.79}, "H1": {"Vzz_1e21_V_per_m2": 2.68, "asymmetry": 0.03, "isotope": "2H", "quadrupole_coupling_size_MHz": 0.185, "highest_NQR_line_MHz": 0.14}, "H2": {"Vzz_1e21_V_per_m2": 2.73, "asymmetry": 0.04, "isotope": "2H", "quadrupole_coupling_size_MHz": 0.189, "highest_NQR_line_MHz": 0.143}, "H3": {"Vzz_1e21_V_per_m2": 2.83, "asymmetry": 0.07, "isotope": "2H", "quadrupole_coupling_size_MHz": 0.195, "highest_NQR_line_MHz": 0.15}, "H4": {"Vzz_1e21_V_per_m2": 2.91, "asymmetry": 0.06, "isotope": "2H", "quadrupole_coupling_size_MHz": 0.201, "highest_NQR_line_MHz": 0.154}, "H5": {"Vzz_1e21_V_per_m2": 3.39, "asymmetry": 0.12, "isotope": "2H", "quadrupole_coupling_size_MHz": 0.234, "highest_NQR_line_MHz": 0.182}, "H6": {"Vzz_1e21_V_per_m2": 2.74, "asymmetry": 0.05, "isotope": "2H", "quadrupole_coupling_size_MHz": 0.189, "highest_NQR_line_MHz": 0.144}, "H7": {"Vzz_1e21_V_per_m2": 2.67, "asymmetry": 0.04, "isotope": "2H", "quadrupole_coupling_size_MHz": 0.184, "highest_NQR_line_MHz": 0.14}, "H8": {"Vzz_1e21_V_per_m2": 2.75, "asymmetry": 0.06, "isotope": "2H", "quadrupole_coupling_size_MHz": 0.19, "highest_NQR_line_MHz": 0.145}, "H9": {"Vzz_1e21_V_per_m2": 3.52, "asymmetry": 0.11, "isotope": "2H", "quadrupole_coupling_size_MHz": 0.243, "highest_NQR_line_MHz": 0.189}, "H10": {"Vzz_1e21_V_per_m2": 2.85, "asymmetry": 0.05, "isotope": "2H", "quadrupole_coupling_size_MHz": 0.197, "highest_NQR_line_MHz": 0.15}, "S": {"Vzz_1e21_V_per_m2": 2.26, "asymmetry": 0.33, "isotope": "33S", "quadrupole_coupling_size_MHz": 3.79, "highest_NQR_line_MHz": 1.93}}}, "ground_state": {"method": "r²SCAN+rVV10", "program": "dft", "energy_above_hull_meV_per_atom": 240, "magnetic_order": "none"}, "notes_on_the_results": {"notes": ["By Löwdin's projections, N1's p orbital along the axis of Vzz holds 1.17 electrons, and the two across it 1.51 each on average; N2's p orbital along the axis of Vzz holds 1.71 electrons, and the two across it 1.27 each on average. These counts move charge from anions to cations, so they compare only between sites with like neighbours, and to about 0.03 electron. In our tests such counts followed large changes of a gradient, but not always those of about 10%.", "Where the asymmetry is near 1, Vzz's sign and axis say little.", "The remaining notes are on the crystal's structure and ground state.", "Its volume ends 5% smaller than in the measured structure from which it began. The calculation leaves out thermal and zero-point expansion."]}, "run_times": {"this_property": ["r²SCAN+rVV10 single point with electric field gradients (52 atoms, 96 k-points): 28 s on 16 vCPUs (AMD EPYC).", "r²SCAN+rVV10 single point (52 atoms, 96 k-points): 69 s on 16 vCPUs (AMD EPYC).", "Together these used 26 vCPU-minutes."]}}